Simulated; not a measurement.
{"formula": "Cs6K3GaSb4", "space_group": "P6_3/mmc", "property": "band gap under pressure", "method": {"name": "r²SCAN+rVV10, from cells of slightly less and more volume with the shape and atoms relaxed, at 0 K", "program": "dft", "known_error": "In our tests of r²SCAN on nine mostly stiff crystals without moments, the gap's dE/d ln V was on average 1.0 eV from the measured one and its dE/dP 7 meV per GPa, though a soft crystal's error per GPa can be many times that."}, "notes": ["The slopes leave out spin–orbit coupling, which can change them.", "The remaining notes are on the crystal's structure and ground state.", "Without spin–orbit coupling, a narrow gap in r²SCAN+rVV10 of a compound of Sb, Te, Hg or Tl can be too wide as well as too narrow."], "caution": "Some of these results are doubtful; see the notes after them.", "structure": {"cell": {"a": 10.93, "c": 11.45}, "sites": [["Cs", "12k", 0.2098, 0.4196, 0.5406], ["K", "6h", 0.1191, 0.2382, 0.25], ["Ga", "2c", "1/3", "2/3", 0.25], ["Sb", "2a", 0, 0, 0], ["Sb", "6h", 0.4731, 0.9462, 0.25]], "relaxed_in": "r²SCAN+rVV10", "starting_structure": "a measured one from the Crystallography Open Database"}, "values": {"gap_slope_with_pressure_meV_per_GPa": 32.3, "gap_slope_with_log_volume_eV": -0.51, "least_direct_gap_slope_with_log_volume_eV": -0.51, "hydrostatic_bulk_modulus_GPa": 15.8}, "ground_state": {"method": "r²SCAN+rVV10", "program": "dft", "energy_above_hull_meV_per_atom": 0, "band_gap_eV": 1.04, "band_gap_with_spin_orbit_eV": 0.99, "magnetic_order": "none"}, "notes_on_the_results": {"notes": ["With 2% less and more volume (steps of 0.02 in ln V), and the shape and atoms relaxed, the pressure changes by +0.33 and −0.30 GPa, which is a bulk modulus of 15.8 GPa. Each 1% of volume changes a by 0.32% and c by 0.36%.", "The r²SCAN+rVV10 gap changes by +8 meV when squeezed and by −12 meV when stretched, so dE/d ln V is −0.51 eV and dE/dP is 32.3 meV per GPa.", "The gap stays direct, so the least direct gap has nearly the same slope.", "A slope of under 1 eV in the volume is within the method's error, so even its sign is unsure."]}, "run_times": {"this_property": ["r²SCAN+rVV10 relaxation in a fixed cell, 5 runs (28 atoms, 4×4×4 k-mesh): from 21 s (1 step) to 48 s (4 steps) on 16 vCPUs (AMD EPYC), summing to 2.6 min.", "r²SCAN+rVV10 single point with band energies, 3 runs (28 atoms, 18 k-points, bands at 24 k-points): 22 to 28 s each on 16 vCPUs (AMD EPYC), summing to 75 s.", "Together these used 61 vCPU-minutes."]}}